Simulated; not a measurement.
{"formula": "BaCa2Pt", "space_group": "Cmcm", "property": "plasma frequency and Fermi velocity", "method": {"name": "r²SCAN", "program": "The DFT code and BoltzTraP2 26.3.1", "known_error": "In our tests on 28 metals, its plasma frequencies missed the measured ones by 13% in the median and were mostly too high, most of all in the magnets Fe and FeSn, at 1.7 and 2.6 times the measured."}, "notes": ["BoltzTraP2 interpolated the bands from 344 irreducible k-points. The sums over the Fermi surface are at 300 K, without spin–orbit coupling. The plasma frequency is Drude's, unscreened. All electrons are taken to have one mean free path λ, which isn't calculated. Correlations that make electrons heavier are left out."], "structure": {"cell": {"a": 4.235, "b": 13.985, "c": 9.551}, "sites": [["Ba", "4c", 0, 0.0744, 0.25], ["Ca", "8f", 0, 0.3379, 0.0712], ["Pt", "4c", 0, 0.7453, 0.25]], "relaxed_in": "r²SCAN", "starting_structure": "a calculated one from the Alexandria database"}, "values": {"plasma_frequency_eV": 2.28, "rms_fermi_velocity_1e5_m_per_s": 3.7, "resistivity_times_mean_free_path_1e-16_ohm_m2": 37.4, "lowest_plasma_frequency_eV": 2.04, "highest_plasma_frequency_eV": 2.5, "resistivity_times_mean_free_path_along_best_axis_1e-16_ohm_m2": 30.5, "resistivity_times_mean_free_path_along_worst_axis_1e-16_ohm_m2": 45.1}, "ground_state": {"method": "r²SCAN", "program": "dft", "energy_above_hull_meV_per_atom": 50, "magnetic_order": "none"}, "notes_on_the_results": {"notes": ["The plasma frequency is 2.50 eV along b, 2.28 along a and 2.04 along c, with a root mean square of 2.28. On their own k-mesh, these sums have 0.51 states per eV and atom at the Fermi level.", "The resistivity times λ is 30.5 × 10⁻¹⁶ Ω m² along b, 39.6 along a and 45.1 along c, with a harmonic mean of 37.4."]}, "run_times": {"this_property": ["r²SCAN single point with band energies (8 atoms, 162 k-points, bands at 66 k-points): 23 s on 4 vCPUs (AMD EPYC).", "r²SCAN single point with band energies, 4 runs (8 atoms, 162 k-points): from 9 s (bands at 344 k-points) to 15 s (bands at 320 k-points) on 16 vCPUs (AMD EPYC), summing to 51 s.", "BoltzTraP2, band interpolation and Boltzmann transport, 3 runs (8 atoms, 6 bands): from 2 s (66 irreducible k-points) to 3 s (344 irreducible k-points) on 4 vCPUs (AMD EPYC), summing to 7 s.", "Together these used 16 vCPU-minutes."]}}